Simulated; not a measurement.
{"formula": "Zr3Au2", "space_group": "P4/mmm", "property": "orbital make-up of the electronic states", "method": {"name": "r²SCAN, with Löwdin's projections of the states", "program": "our DFT code", "known_error": "In our tests on 61 crystals, our DFT code and VASP agreed within 0.05 eV on a centre and 1 point on a share nine times in ten, but another choice of orbitals often changes a share by 10 to 60% of itself, and typically moves a centre by 0.1 eV, or by 0.3 for an early metal's d and 0.7 for a metal's p."}, "notes": ["Our DFT code projects the states on free atoms' orbitals, made orthogonal by Löwdin's method, and our own script averages over energy, so counts and shares are approximate.", "A shell's centre is the mean energy of the middle 80% of its filled states, over all its element's atoms, and its marks are the means around their 10% and 90% points. Its count includes its share of the bonds, so a formally empty shell has one too.", "Energies are from the Fermi level, and states are counted down to −12 eV, or −17 for Zr 4d. A shell may have gaps between its marks, so its centre is a mean and needn't be a level. Weight in a distant band can pull a mark far out, and the centre too.", "Densities of states are of both spins, and are converged to about 5%, except beside narrow peaks and in dips. Those at the Fermi level are averaged over about 0.1 eV, so beside a steep edge they take in its tail.", "The rest of the states lies in shells that aren't named, such as most elements' outer s, or in no orbital, as between the atoms. Most metals' empty p shells aren't projected on, so their neighbours' counts and shares take in part of that weight.", "These states are calculated without spin–orbit coupling, which would split Au 5d."], "caution": "The crystal's structure or ground state is in some doubt; see the notes after the results.", "structure": {"cell": {"a": 3.182, "c": 20.202}, "sites": [["Zr", "1a", 0, 0, 0], ["Zr", "1d", 0.5, 0.5, 0.5], ["Zr", "2g", 0, 0, 0.1945], ["Zr", "2g", 0, 0, 0.3895], ["Au", "2h", 0.5, 0.5, 0.0978], ["Au", "2h", 0.5, 0.5, 0.2931]], "relaxed_in": "r²SCAN", "starting_structure": "a calculated one from the Alexandria database"}, "values": {"filled_shells": {"Zr 4d": {"electrons_per_atom": 3.1, "centre_eV": -1.79, "lower_mark_eV": -5.5, "upper_mark_eV": -0.3}, "Au 5d": {"electrons_per_atom": 9.5, "centre_eV": -5.18, "lower_mark_eV": -6.0, "upper_mark_eV": -3.8}}, "states_at_the_fermi_level_per_eV_per_atom": 0.84, "mean_states_per_eV_per_atom_in_ranges_from_the_fermi_level": {"−1.5 to 0 eV": 0.89, "−0.3 to 0 eV": 0.83, "0 to 0.3 eV": 0.89, "0 to 1.5 eV": 0.87}, "shares_at_the_fermi_level_percent": {"Zr 4d": 74, "Au 5d": 5, "the rest": 20}, "states_at_the_fermi_level_per_eV_per_atom_of_its_element": {"Zr 4d": 1.05, "Au 5d": 0.11}}, "ground_state": {"method": "r²SCAN", "program": "our DFT code", "energy_above_hull_meV_per_atom": 78, "magnetic_order": "ferrimagnetic", "kind_of_order_is_decided_in_this_method": false}, "notes_on_the_results": {"notes": ["Within 1.5 eV of the Fermi level the density of states, per eV and atom and averaged over about 0.1 eV, is highest (1.07) at −0.60 eV. Within 1.5 eV of the Fermi level it is lowest (0.74) at +1.25 eV.", "The remaining notes are on the crystal's structure and ground state.", "DFT often gives a metal weak moments that the real one lacks, so this one's may not be real."]}, "run_times": {"this_property": ["Our DFT code, r²SCAN single point with density of states, 2 runs (10 atoms, 363 k-points, 1,764-point k-mesh for the density of states, spin-polarised): 52 to 59 s each on 16 vCPUs (AMD EPYC)."]}}